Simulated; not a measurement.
{"formula": "K3BiSc2Se6", "space_group": "C2/m", "property": "electric field gradients and quadrupole couplings", "method": {"name": "r²SCAN+rVV10", "program": "dft", "known_error": "In our tests on 74 crystals, 83 quadrupole couplings of various elements lay typically 10% from the measured ones, and within 25% four times in five, though small ones can be far off."}, "notes": ["The gradients are for atoms at rest. Vzz is the tensor's principal value of largest size. A coupling is the size of eQVzz/h, for the isotope's tabulated quadrupole moment Q (Stone, IAEA, INDC(NDS)-0833, 2021, and for Bi arXiv:2503.19488). A site's number counts its element's sites in the structure's order. The gradients are calculated with harder PAW data than usual, which can change the gradients at elements other than Bi by about a tenth.", "Spin–orbit coupling is left out, which can move the gradients at and beside Bi. In our tests it moved some heavy elements' by next to nothing, and Bi's in Bi₂Se₃ by over half.", "The remaining notes are on the crystal's structure and ground state.", "With spin–orbit coupling a gap in r²SCAN+rVV10 is usually too narrow, so it needn't be nearer the real one than the gap without."], "caution": "The crystal's structure or ground state is in some doubt; see the notes after the results.", "values": {"sites": {"K1": {"Vzz_1e21_V_per_m2": -1.76, "asymmetry": 0.11, "isotope": "39K", "quadrupole_coupling_size_MHz": 2.57, "highest_NQR_line_MHz": 1.29}, "K2": {"Vzz_1e21_V_per_m2": -1.67, "asymmetry": 0.01, "isotope": "39K", "quadrupole_coupling_size_MHz": 2.43, "highest_NQR_line_MHz": 1.22}, "Bi": {"Vzz_1e21_V_per_m2": -7.66, "asymmetry": 0.05, "Vzz_axis": "at 58° to its shortest bond (to Se)", "isotope": "209Bi", "quadrupole_coupling_size_MHz": 78.1, "highest_NQR_line_MHz": 13.0}, "Sc": {"Vzz_1e21_V_per_m2": 0.34, "asymmetry": 0.13, "isotope": "45Sc", "quadrupole_coupling_size_MHz": 1.82, "highest_NQR_line_MHz": 0.389}, "Se1": {"Vzz_1e21_V_per_m2": 10.4, "asymmetry": 0.14}, "Se2": {"Vzz_1e21_V_per_m2": 10.5, "asymmetry": 0.12}}}, "structure": {"cell": {"a": 7.075, "b": 12.253, "c": 7.877, "beta": 107.47}, "sites": [["K", "2a", 0, 0, 0], ["K", "4g", 0, 0.339, 0], ["Bi", "2d", 0, 0.5, 0.5], ["Sc", "4h", 0, 0.1674, 0.5], ["Se", "4i", 0.2147, 0, 0.7007], ["Se", "8j", 0.2438, 0.3239, 0.7027]], "relaxed_in": "r²SCAN+rVV10", "starting_structure": "a calculated one from the Alexandria database"}, "ground_state": {"method": "r²SCAN+rVV10", "program": "dft", "energy_above_hull_meV_per_atom": 6, "magnetic_order": "none"}, "notes_on_the_results": {"notes": ["By Löwdin's projections, Bi's p orbital along the axis of Vzz holds 0.78 electrons, and the two across it 0.73 each on average. These counts move charge from anions to cations, so they compare only between sites with like neighbours, and to about 0.03 electron. In our tests an imbalance of under 0.2 electron followed the gradient poorly.", "The remaining notes are on the crystal's structure and ground state.", "Spin–orbit coupling narrows the gap in r²SCAN+rVV10 little, if at all. In our tests on such compounds of Pb, Bi or Po, that gap was typically 20 to 30% narrower than HSE06's, which may itself be too wide."]}, "run_times": {"this_property": ["r²SCAN+rVV10 single point with electric field gradients (12 atoms, 135 k-points, 800 eV cutoff): 39 s on 16 vCPUs (Intel Xeon).", "r²SCAN+rVV10 single point (12 atoms, 135 k-points): 13 s on 16 vCPUs (Intel Xeon).", "Together these used 14 vCPU-minutes."]}}